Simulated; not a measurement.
{"series": "Liners between two crystals of Al3Zr(114)", "what_changes": "the liner, which is one sheet, a film of about 1 nm, or a few such films", "about": "These values are gathered from the members' own records, and the series may have further members that aren't given here. A pair of members is compared in the methods that have both. The methods disagree on it if two put it in opposite orders, each by more than any stated margin, and it's otherwise too close to tell if one is within that margin. Signs are counted likewise. A percentage is null where the mean size is within the margin. Agreement between methods doesn't show that they're right.", "quantities": [{"quantity": "the specific resistance at 300 K, in fΩ m²", "methods_and_checks": ["Landauer transmission at zero bias between perfect leads, by plane-wave DFT, with every method on one structure. The value is 1/G − (1/G₁ + 1/G₂)/2, where G₁ and G₂ are the ballistic conductances of the two leads alone. This method missed its lab check. On sharp joins of 27 pairs of elemental metals, the main method differed from the resistances measured in cold, mostly sputtered multilayers by a factor of 1.8 on average, with 16 too high, and several off by over threefold. A magnet counted by a quarter of the sum of its two spins' resistances. Without the 4 pairs that mix most in those samples the mean factor was 1.6. Where two pairs' measurements differ by over 75%, it ordered them rightly 83% of the time. Through a layer of h-BN it was many orders of magnitude under the one measurement, whose transferred sheet may not have been in clean contact. We found no usable measurement for a conducting liner, a residue or a compound's join."], "members": [{"member": "4 atomic planes of Ru(0001)", "note": "2:18:2 cells of Al3Zr:Ru:Al3Zr, with their closest rows 0° apart and strains of up to 3.0%.", "r²SCAN": 3.12, "PBEsol": 3.1, "LAK": 3.1}, {"member": "7 atomic planes of N-terminated TiN(111)", "note": "1:8:1 cells of Al3Zr:TiN:Al3Zr, with their closest rows of metal atoms 0° apart and strains of up to 3.6%.", "r²SCAN": 3.77, "PBEsol": 3.68, "LAK": 3.84}, {"member": "7 atomic planes of Ta-terminated rock-salt TaN(111)", "note": "1:7:1 cells of Al3Zr:TaN:Al3Zr, with their closest rows of metal atoms 26° apart and strains of up to 3.5%. Other forms, in r²SCAN: 3.74 (0.02 J/m² higher). These values are for the TaN's ideal Ta face. The lowest form that we found with N moved out from beneath such a face (3 N at the lower face and 3 N at the upper face, where each plane has 7 sites) is 1.70 J/m² lower in r²SCAN (23% of the two interfaces' summed works). Its resistance in fΩ m² is 4.57 in r²SCAN, 4.28 in PBEsol and 4.89 in LAK.", "r²SCAN": 3.62, "PBEsol": 3.49, "LAK": 3.69}], "agreement": {"margin": 0.02, "all methods": {"on_each_member's_sign": {"agree": 3, "disagree": 0}, "on_each_pair's_order": {"agree": 3, "disagree": 0}}, "PBEsol against r²SCAN": {"on_each_member's_sign": {"agree": 3, "disagree": 0}, "on_each_pair's_order": {"agree": 3, "disagree": 0}, "mean_difference": -0.08, "mean_absolute_difference_as_percent_of_the_mean_size": 2.3, "mean_absolute_difference_in_changes_between_members_as_percent_of_their_mean_size": 16.9}, "LAK against r²SCAN": {"on_each_member's_sign": {"agree": 3, "disagree": 0}, "on_each_pair's_order": {"agree": 3, "disagree": 0}, "mean_difference": 0.04, "mean_absolute_difference_as_percent_of_the_mean_size": 1.5, "mean_absolute_difference_in_changes_between_members_as_percent_of_their_mean_size": 13.8}}}, {"quantity": "the work of adhesion (the least, where several interfaces were parted), in J/m²", "methods_and_checks": ["Plane-wave DFT, at 0 K, with the other methods as single points. Works of adhesion missed our lab check, on 12 similar pairs, nearly all with Cu. Clean cells at 0 K differed from the measurements, most of which were made hot, by 99% of their size on average (10 too high)."], "members": [{"member": "4 atomic planes of Ru(0001)", "note": "2:18:2 cells of Al3Zr:Ru:Al3Zr, with their closest rows 0° apart and strains of up to 3.0%.", "r²SCAN": 4.26, "PBEsol": 4.49, "RPBE": 3.64}, {"member": "7 atomic planes of N-terminated TiN(111)", "note": "1:8:1 cells of Al3Zr:TiN:Al3Zr, with their closest rows of metal atoms 0° apart and strains of up to 3.6%.", "r²SCAN": 4.16, "PBEsol": 4.83, "RPBE": 3.35}, {"member": "7 atomic planes of Ta-terminated rock-salt TaN(111)", "note": "1:7:1 cells of Al3Zr:TaN:Al3Zr, with their closest rows of metal atoms 26° apart and strains of up to 3.5%. These values are for the TaN's ideal Ta face. The lowest form that we found with N moved out from beneath such a face (3 N at the lower face and 3 N at the upper face, where each plane has 7 sites) is 1.70 J/m² lower in r²SCAN (23% of the two interfaces' summed works). Parting that form where it has such N takes 2.73 J/m² in r²SCAN, counted to bare TaN that keeps the moved N, and not to the ideal bare face, which mostly lies higher.", "r²SCAN": 3.73, "PBEsol": 3.9, "RPBE": 3.23}], "agreement": {"margin": 0.05, "all methods": {"on_each_member's_sign": {"agree": 3, "disagree": 0}, "on_each_pair's_order": {"agree": 2, "disagree": 1}}, "PBEsol against r²SCAN": {"on_each_member's_sign": {"agree": 3, "disagree": 0}, "on_each_pair's_order": {"agree": 2, "disagree": 1}, "mean_difference": 0.357, "mean_absolute_difference_as_percent_of_the_mean_size": 8.8, "mean_absolute_difference_in_changes_between_members_as_percent_of_their_mean_size": 94.3}, "RPBE against r²SCAN": {"on_each_member's_sign": {"agree": 3, "disagree": 0}, "on_each_pair's_order": {"agree": 3, "disagree": 0}, "mean_difference": -0.643, "mean_absolute_difference_as_percent_of_the_mean_size": 15.9, "mean_absolute_difference_in_changes_between_members_as_percent_of_their_mean_size": 58.5}}}]}